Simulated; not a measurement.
{"title": "A matched pair for the selective deposition of Ru: Ru(EtCp)₂, with Hacac as the inhibitor, on Ru(0001) and on Si₃N₄", "precursor": "Ru(EtCp)₂ [bis(ethylcyclopentadienyl)ruthenium]", "inhibitor": "Hacac [acetylacetone (enol)]", "co-reactant": "H₂ [hydrogen]", "series": ["Selective deposition: each precursor, after Hacac [acetylacetone (enol)], on two surfaces. The first is bare Ru(0001), and the second is amorphous Si₃N₄ with 4.3 NH₂ and 4.3 NH per nm²", "Selective deposition: Ru(EtCp)₂ [bis(ethylcyclopentadienyl)ruthenium], after each inhibitor, on two surfaces. The first is bare Ru(0001), and the second is amorphous Si₃N₄ with 4.3 NH₂ and 4.3 NH per nm²", "Selective deposition: Ru(EtCp)₂ [bis(ethylcyclopentadienyl)ruthenium], after Hacac [acetylacetone (enol)], on two surfaces. The first is bare Ru(0001), and the second is each member in turn"], "method": "Plane-wave PAW DFT, on periodic slabs. Learned potentials quenched any glass and proposed the poses and paths, and r²SCAN+rVV10 refined the lowest, so it gives the structures, bond lengths and charges. The other functionals' energies are single points on those structures, with hybrids only where the slab has a gap. A lower pose or path may exist, and only a few sorts of first reaction were searched. On a layer those were up to three sorts at what is left of the surface, and one attack on the inhibitor.", "known_errors": "Such calculations failed our test of whether they predict a measured selectivity. A kinetic rule, which we fixed beforehand, turned their energies into a call of growth on one surface, on the other, or with no selectivity. It was right for 22 of 50 published cases (44%), where always saying “no selectivity” is right for 25. Of the 25 selective cases it got 6 and had 3 backwards, and it called 9 of the other 25 selective. Where all the functionals agreed it was right for 19 of 38. On 24 further cases it got 11, as does that same guess. This tests the slabs, the energies and that rule together, and says nothing of any one energy's accuracy. The simpler comparisons of rates that are given here weren't tested themselves, and neither they nor the methods' agreement should be read as a forecast of whether or where a film grows. Each surface is one small, ideal patch, which is taken to stay as it is. A rate is that of the most reactive site that was found, however scarce, so a face with few such sites can seem as reactive as one with many. Steps, grain boundaries, dirt, later reactions, the precursor's decomposition in the gas and the growth of nuclei are left out, so a ratio of first steps' rates isn't a film's selectivity. This method's transition states missed our check against measurements: r²SCAN+rVV10 put 18 of 19, mostly of small molecules on silicon and metals, lower against the gas than experiments do, and was off by 0.38 eV on average (76% of their mean size, or 3.7 decades in a rate at 250 °C), and rev-vdW-DF2 by 0.30 eV (59%). A second check judged r²SCAN+rVV10's mean errors by pass marks that we fixed beforehand. Its measurements are mostly of small molecules, and its desorptions mostly of weakly bound ones, near 200 K. The 55 free-energy barriers to desorption from metals were 22% off, mostly too high, which passes, but is no better than guessing one value for all (rev-vdW-DF2 was 30% off, mostly too low, and misses). Without Au and Ag r²SCAN+rVV10's error is 32%, which would miss. The 31 on bare oxides and graphite were 18% off, which passes (rev-vdW-DF2 was 29% off, and misses). The 20 prefactors of desorption were 1.5 decades off, mostly too high, which only just passes, but is no better than guessing one value for all. The 16 free-energy barriers to a first reaction on metals were 26% off, mostly too low, which misses (rev-vdW-DF2 was 26% off, mostly too low, and misses). The 14 free-energy barriers to a layer's decomposition on metals were 51% off, mostly too high, which misses, and is no better than guessing one value for all (rev-vdW-DF2 was 50% off, and misses). The worst was four times too high, in a perfect layer that left its fragments no free site, and 3 more layers gave no value. The 10 chances that a precursor reacts at a collision were 4.2 decades off, too high in 8, which misses, and is no better than guessing one value for all (rev-vdW-DF2 was 4.0 decades off, too high in 8, and misses). About half of those references are our estimates from the dose that saturates a face, whereas the calculation is for its best site. The 12 chances that H₂ or CH₄ reacts at a collision with a metal were 1.6 decades off, too high in 12, which passes (rev-vdW-DF2 was 1.0 decades off, too high in 10, and passes). The 43 full layers' densities were 27% off, which misses. On metals the outcome was right for 42 of 43 molecules that react on heating, and 18 of 27 that leave whole, which misses. Another 5 of its slowest cases hadn't ended. No rate was checked for a precursor of Mo, Ru or Hf, on a native oxide, or for any precursor on a layer. The Si₃N₄ slab isn't in its lowest form. The values here count from the slab as it was prepared, unless they say otherwise.", "definitions": "Energies are electronic ones, in eV, with no zero-point term. A binding energy, a top and a reaction energy count from the surface and the molecule apart, and are negative where they lie lower. A reaction's top is its highest saddle, or what stands in for one, and its products may lie higher still. Its barrier is that top above the whole molecule's bound state, as it's given. No barrier was searched between that state and the gas or a path's start, so the desorption barrier is taken as the binding's size. A reaction's values are those of the site where its path was followed, and its product may lie lower at another. A table of the fastest reaction's rates takes each method's own fastest at each temperature. But on a layer each reaction's way in from the gas was followed too, and gives the top where it's the harder step. A layer's loss counts from the intact layer, with any co-reactant apart. It's that of one of the better-held molecules, so a weaker one may go sooner, and the last ones later. A method that has no value for it is given r²SCAN+rVV10's in the fates. Those and the uptakes are a freshly dosed layer's, before any co-reactant. A star marks what is bound to the surface, and ·H a molecule or ligand that has taken up a hydrogen.", "rates": {"about": "Rates are by transition-state theory, from each named method's energies on r²SCAN+rVV10's structures, with a value for each temperature. The spread is the range of the methods' logarithms. rev-vdW-DF2 and optB88-vdW are close kin, so their agreement shows little. Gases are ideal, with their translation, rigid rotation, symmetry number and spin. Calculated vibrations are r²SCAN+rVV10's harmonic ones, of the whole molecule and of the surface's light atoms that it engages. A small imaginary one counts as real, and any under 50 cm⁻¹ is raised to that. Estimated vibrations come from a rule of ours, which turns a gas's rigid motions into soft vibrations and is fitted to calculated ones, so their prefactors are only typical ones. On 919 calculated states, most of them outside that fit, it misses the free energy's thermal part by 12% on average (about 13-fold in a rate at 280 °C), and by far more with bulky ligands, so it's shifted to match a like calculated state where there is one. For a bulky precursor that is bonded or reacting on an insulator's layer, that shift instead comes from fits of ours to how tightly its structure is held, made on about 4,000 calculated states. With each face left out in turn, they miss those states' thermal part by 5% on average (about threefold in a rate at 250 °C). They're less sure in the most crowded states, and at a top that is no saddle. On a conductor's layer the same fits are used, and are less sure, since they were made on insulators. They're corrected there by half of their mean miss on the clean face, for that precursor or else for others. Every site is taken to cover 0.2 nm², to match the calculated one, to ignore its neighbours and to trap each molecule that strikes it while it's empty. Desorption follows from that by detailed balance. “At once” marks a constant over kT/h, about 10¹³ s⁻¹, where this theory fails and no spread is given. A reaction's rate is how fast an unreacted site is converted for good, if that were its only reaction. A product can fall back until its by-product leaves, or until a further step uses it up, which is assumed to take a second. Only the time that a site spends unreacted is counted, so a rate can exceed that step's. A layer's group that leaves as a molecule counts as lost only once it's in the gas. An H atom that splits off an arriving molecule on a metal is assumed not to return. The rate includes the wait for a molecule, so it can't exceed the collisions, and methods that all reach that limit may still differ on the barrier. Tunnelling, other conformers and a weakly bound molecule's free gliding are left out, so the spread isn't the whole error. These are single steps on an ideal face, and not rates of growth.", "celsius": [150, 250, 350], "pressures_Pa": {"precursor": 10, "inhibitor": 100, "co-reactant": 100}}, "surfaces": {"Ru(0001)": {"is": "bare Ru(0001)", "work_function_eV": {"r²SCAN+rVV10": 5.15}}, "Si₃N₄": {"is": "amorphous Si₃N₄ with 4.3 NH₂ and 4.3 NH per nm²", "note": "This is one patch of 1.2 nm² of one glass, whose sites differ from each other and from other patches'. Its top has tetrahedra that share an edge, which may be unusually reactive.", "slab's_band_edges_from_the_vacuum_eV": {"r²SCAN+rVV10": {"highest_filled": -4.53, "lowest_empty": -0.76}, "HSE06-D3(BJ)": {"highest_filled": -5.15, "lowest_empty": -0.75}}}}, "precursor_on_the_clean_surfaces": {"Ru(0001)": {"cell": "1.01 nm², 64 atoms before the gas, 3×3 k-points and 510 eV", "doubts": ["Some of these results are doubtful; see the notes after them."], "whole_molecule": {"held_by": "3 bonds between its Ru and the face's Ru and 5 bonds between its C and the face's Ru", "shortest_distances_Å": {"its Ru to the face's Ru": 2.56, "its C to the face's Ru": 2.14}, "its_most_stretched_bond": "Ru–C, by 114%", "bader_charge_of_the_bound_molecule_e": -0.38, "binding_energy_eV": {"r²SCAN+rVV10": -3.15, "rev-vdW-DF2": -2.7, "optB88-vdW": -2.62, "spread": "0.53 eV (17%)"}, "vibrations": "calculated", "desorption": {"log10_prefactor_per_second_at_250_C": 18.1, "log10_rate_constant_per_second": {"r²SCAN+rVV10": [-20.3, -13.0, -8.0], "rev-vdW-DF2": [-15.0, -8.6, -4.3], "optB88-vdW": [-14.0, -7.9, -3.7], "spread": [6.3, 5.1, 4.3]}}}, "fastest_reaction_by_r²SCAN+rVV10_at_250_C": {"equation": "Ru(EtCp)₂ → C₁₄H₁₇Ru* + H*, by C–H scission", "doubts": ["Its top is the highest structure on the lowest way through all that DFT's search calculated, and may be no true saddle.", "Some of these results are doubtful; see the notes after them."], "sort": "scission of one of its C–H bonds", "lengths_at_its_top_Å": {"C–H, parting": 1.44}, "bader_charge_of_the_gas's_atoms_at_its_end_e": -0.59, "reaction_energy_eV": {"r²SCAN+rVV10": -3.94, "rev-vdW-DF2": -3.44, "optB88-vdW": -3.31, "spread": "0.63 eV (16%)"}, "vibrations": "calculated", "log10_prefactor_per_second_at_250_C": 13.0, "notes_on_the_results": {"doubts": ["An approximate top stands in for its transition state, so its rate is rough.", "On its path the molecule comes near its periodic image, so the values include that contact."]}}, "other_reactions": [{"equation": "Ru(EtCp)₂ → Ru(EtCp)* + EtCp*", "no_result": "DFT followed it, but its top, its product or its rate was unsound, so its values are left out. As calculated it wasn't clearly faster than those that are given, though it might be."}], "notes_on_the_results": {"doubts": ["The bound molecule comes within 2.3 Å of its periodic image, so its energy includes that contact.", "The bound molecule has a bond far longer than in the gas (Ru–C, by 114%), so it's only loosely called whole. Its binding, and the barriers that count from it, are those of a molecule that has already opened or partly come apart."]}}, "Si₃N₄": {"cell": "1.16 nm², 105 atoms before the gas, 1×1 k-points and 510 eV", "doubts": ["Some of these results are doubtful; see the notes after them."], "whole_molecule": {"held_by": "no bond or hydrogen bond, going by distances", "shortest_distances_Å": {"its H to the face's Si": 2.65}, "bader_charge_of_the_bound_molecule_e": -0.01, "binding_energy_eV": {"r²SCAN+rVV10": -0.91, "rev-vdW-DF2": -0.8, "optB88-vdW": -1.08, "HSE06-D3(BJ)": -1.05, "ωB97M-V": -1.04, "spread": "0.28 eV (31%)"}, "vibrations": "calculated", "desorption": {"log10_prefactor_per_second_at_250_C": 17.6, "log10_rate_constant_per_second": {"r²SCAN+rVV10": [8.0, 9.8, 11.0], "rev-vdW-DF2": [9.3, 10.9, 12.0], "optB88-vdW": [6.0, 8.2, 9.7], "HSE06-D3(BJ)": [6.3, 8.5, 9.9], "ωB97M-V": [6.5, 8.6, 10.0], "spread": [3.3, 2.7, 2.3]}}}, "fastest_reaction_by_r²SCAN+rVV10_at_250_C": {"equation": "N–H* + Ru(EtCp)₂ → N–Ru(EtCp)* + EtCpH", "doubts": ["Some of these results are doubtful; see the notes after them."], "sort": "exchange of its EtCp with the face's N–H", "lengths_at_its_top_Å": {"N–H, parting": 1.43, "H–C, forming": 1.29, "Ru–N, forming": 2.11}, "reaction_energy_with_the_by_product_in_the_gas_eV": {"r²SCAN+rVV10": 1.74, "rev-vdW-DF2": 1.67, "optB88-vdW": 1.47, "HSE06-D3(BJ)": 1.69, "ωB97M-V": 1.82, "spread": "0.35 eV (20%)"}, "desorption_barrier_of_the_by_product_eV": {"r²SCAN+rVV10": 0.66, "rev-vdW-DF2": 0.56, "optB88-vdW": 0.74, "HSE06-D3(BJ)": 0.54, "ωB97M-V": 0.48, "spread": "0.26 eV (39%)"}, "vibrations": "calculated", "log10_prefactor_per_second_at_250_C": 12.3, "notes_on_the_results": {"doubts": ["A stretch of its way has no located saddle, and a higher one may lie there.", "A path with a saddle 0.18 eV lower was passed over, for its poorer product or its other stages."]}}, "notes_on_the_results": {"doubts": ["The bound molecule comes within 2.7 Å of its periodic image, so its energy includes that contact."]}}}, "inhibitor_on_the_clean_surfaces": {"Ru(0001)": {"cell": "1.01 nm², 64 atoms before the gas, 3×3 k-points and 540 eV", "whole_molecule": {"held_by": "4 bonds between its C and the face's Ru, 2 bonds between its O and the face's Ru and 1 bond between its H and the face's Ru", "shortest_distances_Å": {"its C to the face's Ru": 2.18, "its O to the face's Ru": 2.11, "its H to the face's Ru": 1.83}, "its_most_stretched_bond": "C–H, by 9%", "bader_charge_of_the_bound_molecule_e": -0.6, "binding_energy_eV": {"r²SCAN+rVV10": -2.17, "rev-vdW-DF2": -1.67, "optB88-vdW": -1.52, "spread": "0.65 eV (30%)"}, "vibrations": "calculated", "desorption": {"log10_prefactor_per_second_at_250_C": 20.0, "log10_rate_constant_per_second": {"r²SCAN+rVV10": [-6.1, -1.1, 2.3], "rev-vdW-DF2": [-0.2, 3.7, 6.3], "optB88-vdW": [1.5, 5.1, 7.5], "spread": [7.6, 6.2, 5.2]}}}, "fastest_reaction_by_r²SCAN+rVV10_at_250_C": {"equation": "Hacac → C₅H₇O₂* + H*, by C–H scission", "doubts": ["Some of these results are doubtful; see the notes after them."], "sort": "scission of one of its C–H bonds", "lengths_at_its_top_Å": {"C–H, parting": 1.39}, "bader_charge_of_the_gas's_atoms_at_its_end_e": -1.01, "vibrations": "calculated", "notes_on_the_results": {"doubts": ["Its reaction energy is that of a lower form of the product, to which no way was calculated."]}}, "other_reactions": [{"equation": "Hacac → acac* + H*, by O–H scission", "doubts": ["Some of these results are doubtful; see the notes after them."], "notes_on_the_results": {"doubts": ["Its reaction energy is that of a lower form of the product, to which no way was calculated."]}}]}, "Si₃N₄": {"cell": "1.16 nm², 105 atoms before the gas, 1×1 k-points and 540 eV", "whole_molecule": {"held_by": "2 hydrogen bonds between its O and the face's H", "shortest_distances_Å": {"its O to the face's H": 2.11}, "bader_charge_of_the_bound_molecule_e": 0.0, "binding_energy_eV": {"r²SCAN+rVV10": -0.72, "rev-vdW-DF2": -0.67, "optB88-vdW": -0.85, "HSE06-D3(BJ)": -0.76, "ωB97M-V": -0.76, "spread": "0.18 eV (25%)"}, "vibrations": "calculated", "desorption": {"log10_prefactor_per_second_at_250_C": 17.4, "log10_rate_constant_per_second": {"r²SCAN+rVV10": [10.2, 11.6, 12.5], "rev-vdW-DF2": [10.8, 12.0, 12.9], "optB88-vdW": [8.6, 10.3, 11.4], "HSE06-D3(BJ)": [9.7, 11.2, 12.2], "ωB97M-V": [9.6, 11.1, 12.1], "spread": [2.2, 1.7, 1.5]}}}, "fastest_reaction_by_r²SCAN+rVV10_at_250_C": {"equation": "NH₂* + Hacac → acac* + NH₃ (one of its paths)", "doubts": ["Its top is the highest structure on the lowest way through all that DFT's search calculated, and may be no true saddle.", "Some of these results are doubtful; see the notes after them."], "sort": "condensation of its O–H with the face's N–H group", "lengths_at_its_top_Å": {"O–H, parting": 1.83, "H–N, forming": 1.02, "Si–O, forming": 1.73}, "reaction_energy_with_the_by_product_in_the_gas_eV": {"r²SCAN+rVV10": -0.43, "rev-vdW-DF2": -0.37, "optB88-vdW": -0.56, "HSE06-D3(BJ)": -0.5, "ωB97M-V": -0.58, "spread": "0.21 eV (49%)"}, "vibrations": "calculated", "log10_prefactor_per_second_at_250_C": 11.9, "notes_on_the_results": {"doubts": ["An approximate top stands in for its transition state, so its rate is rough."]}}, "other_reactions": [{"equation": "Hacac → acac* + H*, by O–H scission, opening one of the face's Si–N bonds", "notes_on_the_results": {"doubts": ["At 250 °C its product mostly falls back."]}}, {"equation": "NH₂* + Hacac → acac* + NH₃ (one of its paths)", "r²SCAN+rVV10": {"reaction_energy_with_the_by_product_in_the_gas_eV": -0.04, "the_same_with_the_product_settled_to_a_lower_form_which_the_rates_do_not_use_eV": -0.2}}]}}, "inhibitor_layers": {"Ru(0001)": {"form": "a layer of C₅H₇O₂ from Hacac, held by C–Ru and O–Ru bonds (Hacac → C₅H₇O₂* + ½ H₂)", "molecules_in_the_cell": 4, "molecules_per_nm2": 2.5, "height_Å": 4.5, "bonds_to_the_face": {"C–Ru": {"for_each_molecule": 3.0, "mean_Å": 2.25}, "O–Ru": {"for_each_molecule": 1.8, "mean_Å": 2.17}}, "share_of_the_face_hidden_from_above": 0.89, "widest_opening_from_above_Å": 1.5, "widest_opening_with_one_missing_Å": 3.9, "energy_of_adding_the_first_eV": {"r²SCAN+rVV10": -2.35, "rev-vdW-DF2": -1.91, "optB88-vdW": -1.8, "spread": "0.55 eV (23%)"}}, "Si₃N₄": {"form": "a layer of C₅H₇O₂ from Hacac, held by O–Si bonds, in place of some of the face's NH₂ (Hacac + NH₂* → C₅H₇O₂* + NH₃)", "molecules_in_the_cell": 4, "molecules_per_nm2": 3.4, "height_Å": 4.0, "bonds_to_the_face": {"O–Si": {"for_each_molecule": 1.0, "mean_Å": 1.68}}, "hydrogen_bonds": {"the face's N–H to its O": {"for_each_molecule": 1.0, "mean_Å": 2.02}}, "share_of_the_face_hidden_from_above": 0.93, "widest_opening_from_above_Å": 1.2, "widest_opening_with_one_missing_Å": 3.9, "face's_protons_left_in_the_cell": {"N–H": 7}, "energy_of_adding_the_first_eV": {"r²SCAN+rVV10": -0.43, "rev-vdW-DF2": -0.37, "optB88-vdW": -0.56, "HSE06-D3(BJ)": -0.5, "ωB97M-V": -0.58, "spread": "0.21 eV (49%)"}, "notes_on_the_results": {"doubts": ["By r²SCAN+rVV10 this form wouldn't be taken up in 100 s at 100 Pa and then stay for a second, between 100 and 300 °C, so the layer may not form."]}}}, "precursor_on_a_full_layer": {"Ru(0001)": {"cell": "1.57 nm², with 156 atoms in the slab and its layer, 2×2 k-points and a cutoff of 540 eV", "not_searched": ["The clean face's reaction Ru(EtCp)₂ → Ru(EtCp)* + EtCp* wasn't searched here."], "whole_molecule": {"held_by": "no bond or hydrogen bond, going by distances", "shortest_distances_Å": {"its H to an inhibitor's O": 2.42}, "height_of_its_Ru_above_the_undisturbed_layer's_highest_heavy_atom_Å": 0.5, "bader_charge_of_the_bound_molecule_e": -0.01, "binding_energy_eV": {"r²SCAN+rVV10": -0.95, "rev-vdW-DF2": -0.85, "optB88-vdW": -1.17, "spread": "0.32 eV (34%)"}, "vibrations": "estimated", "desorption": {"log10_prefactor_per_second_at_250_C": 18.2, "log10_rate_constant_per_second": {"r²SCAN+rVV10": [8.3, 10.2, 11.5], "rev-vdW-DF2": [9.5, 11.2, 12.3], "optB88-vdW": [5.7, 8.1, 9.7], "spread": [3.8, 3.1, 2.6]}}}, "other_reactions": [{"equation": "[C₅H₆O₂]H* + Ru(EtCp)₂ → [C₅H₆O₂]Ru(EtCp)* + EtCpH, where the inhibitor's group is in square brackets", "r²SCAN+rVV10": {"reaction_energy_with_the_by_product_in_the_gas_eV": 2.41}}]}, "Si₃N₄": "It isn't given here, since this layer isn't shown to stay at any of these temperatures, by any of the methods."}, "precursor_on_a_layer_with_one_molecule_missing": {"Si₃N₄": "It isn't given here, since this layer isn't shown to stay at any of these temperatures, by any of the methods."}, "comparison": {"about": "These are calculated steps on ideal slabs, and no forecast of whether or where a film grows, even where the methods agree. A rule that we built on such steps called 22 of 50 published cases of selective deposition rightly (44%), where always saying “no selectivity” gets 25. What follows comes from the same states as the rates above. The precursor's uptake is how often an empty site gains it for at least a second. Where the bound molecule stays that long, every collision is assumed to count, less any that a calculated saddle before that state turns back. Otherwise it's the collisions times the chance of its likeliest reaction that leaves its central atom there. It has a range where a product can fall back or carry that atom off, or where the whole molecule, if it ignored its neighbours, would fill most sites but leaves within a second, as the further step that uses that state up takes a second or no time. Where r²SCAN+rVV10 has a by-product leave within that second, its calculated exit is the further step, and gives no range. By our own criterion the inhibitor stays where a lone molecule takes the layer's form within 100 s at 100 Pa, and then can't return to the gas within a second. A form that loses an H to a metal, or an acidic one to a bare metallic nitride's N or a metal's adsorbed O (whose hop to the metal is assumed), stays instead unless it's over 0.2 eV uphill in free energy, with that H adsorbed or gone as H₂ at 0.1 Pa, and always where we lack the H's energy. The layer is then taken to be complete, unless heat removes one of its molecules, or takes one over the top of a scission on a metal (other than a β hydrogen's), within a second, which may only thin it, and the precursor then has no rate. Nor has it where a form that wouldn't last crosses such a top, or loses one of two fragments other than H, sooner than it returns to the gas. Otherwise, where no form stays the surface is taken to be clean, though a few molecules may still break there, and where only another form does, whose layer wasn't calculated, the precursor has no rate. A layer is full by our own cut-off on what a further molecule gains, and a missing molecule's site is as it was before the inhibitor came. Further bonds, cross-links and reactions of a molecule's leftover ligands are left out, and only a few sorts of loss were searched. A form that has given off a by-product is assumed not to return, though on a hydroxylated oxide it might, by taking a neighbouring OH's proton.", "the_inhibitor's_fate": {"Ru(0001)": {"note": "These leave out its decomposition, which has no calculated rate.", "r²SCAN+rVV10": ["stays unless it decomposes", "stays unless it decomposes", "stays unless it decomposes"], "rev-vdW-DF2": ["stays unless it decomposes", "stays unless it decomposes", "stays but may not fill its layer"], "optB88-vdW": ["stays unless it decomposes", "stays unless it decomposes", "stays but may not fill its layer"]}, "Si₃N₄": {"r²SCAN+rVV10": ["reacts too slowly to stay", "reacts too slowly to stay", "reacts too slowly to stay"], "rev-vdW-DF2": ["reacts too slowly to stay", "reacts too slowly to stay", "reacts too slowly to stay"], "optB88-vdW": ["reacts too slowly to stay", "reacts too slowly to stay", "reacts too slowly to stay"], "HSE06-D3(BJ)": ["reacts too slowly to stay", "reacts too slowly to stay", "reacts too slowly to stay"], "ωB97M-V": ["reacts too slowly to stay", "reacts too slowly to stay", "reacts too slowly to stay"]}}, "log10_of_the_precursor's_uptake_on_Ru(0001)_over_that_on_Si₃N₄": {"without the inhibitor": {"r²SCAN+rVV10": [24.2, 20.6, 18.1], "rev-vdW-DF2": [24.3, 20.7, 18.2], "optB88-vdW": [20.4, 17.5, 15.5], "spread": [3.9, 3.2, 2.7]}}, "at_250_C": {"the inhibitor": "By r²SCAN+rVV10, on Ru(0001) the inhibitor stays unless it decomposes, and on Si₃N₄ it reacts too slowly to stay. On Ru(0001) no rate is given for the layer's loss by heat or H₂. On Si₃N₄ the inhibitor would react in about 10^4.3 s, so a longer dose or a slightly lower barrier would leave some of it. On Si₃N₄ the inhibitor's own barrier is rough, as its top is no saddle. The film's own surface is like Ru(0001), so in this model further doses of the inhibitor would fare on the film as they do there.", "without the inhibitor": "By r²SCAN+rVV10, on Ru(0001) the precursor binds by 3.2 eV and stays, and is assumed to be taken up at every collision, which is an upper limit, as any barrier on its way in is left out. On Ru(0001) its bound state already has a bond far longer than in the gas, and so is partly reacted. On Si₃N₄ the precursor is taken up by reacting (N–H* + Ru(EtCp)₂ → N–Ru(EtCp)* + EtCpH), at under 10^-10 s⁻¹. On Si₃N₄ part of that reaction's way has no calculated top, so the rate may be too high. On Si₃N₄ that reaction may have an easier way than the one that is given, so the rate may be too low. Its calculated uptake is at least tenfold faster on Ru(0001) by all 3 methods."}}, "run_times": {"about": "Measured hours of all the calculations that this pair draws on, most of which other records share. A card is a GPU.", "programs": ["dft", "dft", "PET-MAD-S 1.6.0", "simple-dftd3 1.7"], "r²SCAN+rVV10": {"core_hours": 1987.78, "card_hours": 0.31}, "rev-vdW-DF2": {"core_hours": 217.04}, "optB88-vdW": {"core_hours": 223.38}, "HSE06-D3(BJ)": {"core_hours": 1.18, "card_hours": 0.13}, "ωB97M-V": {"core_hours": 3.02, "card_hours": 0.23}, "searches, and other runs": {"core_hours": 611.09, "card_hours": 0.29}}}